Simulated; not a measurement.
{"material": "amorphous SiO₂/largely crystalline HfO₂ with an oxide layer of 50% Al and 50% Ge", "family": "dipole layers between amorphous silica and largely crystalline hafnia", "design": {"dopant": "Ge", "codopant": "Al", "share": 50}, "added_cations_1e14_per_cm2": {"Al": 3.63, "Ge": 3.63}, "method": "Learned potentials made this structure. NEP89 quenched the two films, and PET-MAD relaxed them, and then, with every mass set to 25 u, melted the middle of the stack at 5000 K, held it at 3200 K for 4.5 ps, cooled it to 1400 K in 9 ps and then to 100 K, and relaxed it. r²SCAN at 500 eV (PAW, Γ point, dipole correction) then relaxed it for up to 12 steps, towards 0.12 eV/Å. Atoms tagged 0 stayed where the potentials put them, and those tagged 2 moved as one body. The undoped stacks' and crystalline oxides' values were calculated beforehand in the DFT code, with the same PAW files. A threshold shift is the vacuum step of a blank, which is the same stack with a layer of HfO₂, less this stack's.", "check_against_measurements": "This method missed its check: for six elements, differences between mean shifts were 0.32 V off, where 0.25 was allowed and predicting no change gives 0.44. That supports a large change's direction, and not its size. The other quantities are unchecked. Measured with Al alone, in other stacks: +40 mV for each 10¹⁴/cm² (Suarez-Segovia et al., IEEE Electron Device Letters), and +0.12 V for 0.56 nm of its oxide (Zheng et al., IEEE Transactions on Electron Devices, 2022). No measured shift was compared for Ge.", "limits": "There is no silicon channel, gate metal or fixed charge, and the layer was put at the interface by hand. The potentials have no explicit long-range electrostatics. PET-MAD's energies favour large dipoles more than r²SCAN's do, so it probably exaggerates differences between layers. The slab's free faces can set its gap. The melt's height is fixed by an assumed volume for each oxide, which the added thickness mostly repeats.", "note": "This is one small glass. Its step scatters from glass to glass by 0.6 to 1.2 V, depending on the layer, so only the mean of many is a prediction. A state's shares are as the DFT code divides it among the atoms, and another division would give other shares.", "zero_of_the_shifts": "The blank only adds HfO₂ to HfO₂, which should shift nothing, yet its vacuum step lies 0.26 ± 0.05 V from that of the stack with no layer, for an unknown cause. So the zero of these shifts is unsure by about that much, and those from the blank were mostly more negative than the measured ones.", "threshold_shift_of_all_cells_V": {"mean": 0.237, "standard_error": 0.084, "cells": 124, "mean_from_the_stack_with_no_layer": 0.502}, "r2SCAN": {"vacuum_step_hafnia_less_silica_eV": -1.642, "slab_gap_eV": 3.781, "highest_filled_state_shares": {"O": 0.96, "Si": 0.0, "Hf": 0.03, "Ge": 0.01, "Al": 0.0}, "lowest_empty_state_shares": {"O": 0.42, "Si": 0.0, "Hf": 0.58, "Ge": 0.0, "Al": 0.0}, "threshold_shift_V": 0.644, "largest_force_left_eV_per_angstrom": 0.058, "dopants": {"Al": {"effective_coordination_number": 3.89, "oxygen_bond_angstrom": 1.764, "share_of_its_oxygens_on_Si": 0.27, "share_of_its_oxygens_on_Hf": 0.73}, "Ge": {"effective_coordination_number": 4.26, "oxygen_bond_angstrom": 1.796, "share_of_its_oxygens_on_Si": 0.11, "share_of_its_oxygens_on_Hf": 0.83}}, "Si_O_Si_bridges": 42, "oxygens_on_one_Si": 12, "O_O_bonds": 0}, "structure_from_the_learned_potentials": {"cell_angstrom": [10.5, 10.5, 29.0], "elements": "O O Si Si Si Si O Si O O O Si O O O O O O O O Si Si Si Si O O O O O O O Si O O O O O O Si O Si O O O Si Si Si Si O O Si Si Si O O O Si O O O O O O Si Si Si O O O O O O Hf O O O Hf O Hf O O Hf Hf O Hf O O O O Hf O Hf Hf O O O O O O O O O O O O O O O O Hf O O Hf Hf O Hf O O O O Hf Hf Hf O Hf Hf Hf Hf O O O O O O Hf O O O O Hf Hf O O Hf O Ge Al Ge O Al O O Ge Ge O O Al O O O O O O O O Al", "tags": "0100001111100111010100100100001000100110110110111110111110110001001100001121112222212221222111221122212121111112122221121212122112112221121121211111111111111111111111", "positions_angstrom": [[1.488, 1.186, 7.02], [4.059, 1.389, 10.218], [5.208, 3.607, 6.364], [2.001, 6.512, 8.584], [0.108, 1.765, 7.714], [2.524, 10.424, 6.794], [10.431, 3.708, 11.508], [7.932, 9.281, 12.43], [3.903, 2.987, 12.149], [2.76, 0.413, 12.33], [8.232, 3.044, 12.724], [10.142, 4.735, 8.014], [2.964, 9.984, 8.312], [0.688, 9.084, 11.957], [4.5, 9.508, 10.321], [5.156, 0.865, 12.826], [0.076, 7.246, 5.22], [5.426, 10.35, 17.394], [6.92, 10.474, 6.232], [5.666, 5.68, 20.078], [5.449, 0.636, 6.566], [6.545, 5.991, 6.505], [3.258, 3.977, 11.033], [3.738, 6.014, 6.228], [5.057, 3.62, 7.98], [6.811, 4.632, 10.177], [7.717, 6.801, 5.749], [5.443, 2.107, 5.887], [2.614, 6.814, 5.396], [1.752, 9.341, 5.862], [2.256, 7.118, 10.076], [5.653, 4.68, 9.043], [9.348, 0.839, 7.205], [1.266, 7.563, 7.588], [6.38, 7.924, 9.87], [9.539, 5.99, 7.193], [3.376, 6.123, 7.813], [4.461, 7.195, 11.552], [9.278, 4.247, 12.516], [9.103, 8.836, 6.335], [5.409, 8.396, 11.054], [0.12, 1.817, 9.339], [10.342, 3.314, 7.234], [8.667, 5.51, 11.679], [8.248, 5.429, 10.126], [9.23, 7.217, 6.149], [3.963, 1.39, 11.858], [6.912, 9.73, 17.172], [4.312, 4.679, 10.014], [9.121, 4.423, 9.206], [0.62, 2.469, 10.755], [4.172, 0.146, 9.191], [2.892, 6.792, 11.555], [8.608, 6.923, 9.529], [9.746, 4.845, 13.951], [0.453, 1.273, 11.841], [1.192, 0.012, 12.516], [7.96, 9.428, 8.429], [2.084, 3.07, 10.37], [8.502, 9.191, 10.92], [6.523, 4.466, 5.938], [3.907, 4.44, 5.8], [3.986, 0.092, 6.046], [7.914, 8.383, 9.654], [1.427, 7.761, 5.972], [8.323, 10.082, 7.003], [9.992, 8.075, 15.668], [2.621, 5.228, 11.832], [5.176, 6.732, 6.038], [1.083, 5.178, 8.624], [6.45, 5.825, 8.156], [5.37, 0.556, 8.185], [0.66, 1.145, 19.59], [5.759, 2.913, 20.164], [7.515, 4.262, 21.958], [2.015, 7.658, 15.423], [10.3, 4.3, 18.369], [4.473, 9.089, 14.457], [7.516, 8.043, 23.337], [0.52, 6.797, 21.755], [4.016, 4.268, 21.967], [5.766, 5.379, 22.241], [4.014, 8.046, 23.342], [2.24, 0.002, 20.115], [5.766, 0.135, 22.249], [0.516, 4.267, 21.967], [9.265, 1.498, 23.729], [6.157, 10.393, 20.087], [2.265, 1.502, 23.737], [4.015, 2.798, 23.361], [5.766, 1.5, 23.727], [3.309, 5.181, 16.866], [7.084, 8.398, 20.067], [9.206, 4.839, 16.912], [2.266, 9.195, 23.774], [2.266, 3.947, 23.78], [7.376, 9.315, 15.708], [6.045, 1.219, 15.23], [9.262, 3.943, 23.779], [0.518, 9.521, 21.957], [4.008, 1.549, 21.774], [6.515, 2.483, 17.773], [2.264, 6.752, 23.72], [3.858, 1.506, 18.624], [7.514, 1.545, 21.772], [4.246, 3.95, 18.216], [8.307, 3.438, 19.315], [7.171, 3.923, 15.016], [3.538, 1.136, 15.485], [4.78, 2.056, 16.819], [4.842, 8.203, 19.772], [4.004, 6.797, 21.756], [0.552, 8.232, 13.818], [0.518, 8.045, 23.342], [5.768, 9.19, 23.769], [2.266, 0.14, 22.255], [7.516, 9.517, 21.951], [2.429, 7.45, 13.001], [9.022, 8.286, 20.159], [4.014, 9.522, 21.957], [4.003, 9.974, 18.939], [0.515, 2.798, 23.361], [7.41, 1.623, 19.589], [9.267, 6.748, 23.709], [3.66, 3.125, 19.929], [9.266, 5.378, 22.241], [2.265, 5.385, 22.246], [6.542, 4.281, 18.741], [9.242, 0.696, 20.149], [5.769, 3.944, 23.78], [10.258, 2.242, 17.989], [1.643, 2.852, 19.722], [5.764, 6.75, 23.708], [0.517, 1.55, 21.774], [7.516, 2.796, 23.357], [2.803, 5.324, 20.151], [0.786, 7.45, 18.622], [9.264, 9.188, 23.767], [9.725, 5.518, 19.96], [7.671, 1.828, 14.155], [9.267, 0.134, 22.25], [3.677, 6.668, 18.034], [7.514, 6.791, 21.753], [1.098, 8.529, 17.076], [4.593, 3.864, 15.765], [4.662, 0.293, 14.464], [3.549, 7.648, 14.51], [5.949, 5.178, 15.525], [7.128, 8.457, 18.14], [8.628, 4.967, 15.287], [9.177, 1.577, 15.429], [6.366, 8.794, 12.307], [4.092, 6.559, 19.744], [9.521, 0.977, 16.992], [4.459, 6.239, 15.14], [6.236, 5.484, 17.225], [8.293, 7.977, 15.124], [2.811, 9.334, 17.614], [0.968, 10.13, 14.124], [7.991, 0.403, 17.767], [7.986, 0.238, 13.069], [1.5, 4.678, 17.33], [8.828, 8.294, 13.419], [7.525, 6.391, 15.107], [0.212, 10.335, 17.616], [10.33, 7.168, 20.015]]}, "structure_after_r2SCAN": {"cell_angstrom": [10.5, 10.5, 29.0], "elements": "O O Si Si Si Si O Si O O O Si O O O O O O O O Si Si Si Si O O O O O O O Si O O O O O O Si O Si O O O Si Si Si Si O O Si Si Si O O O Si O O O O O O Si Si Si O O O O O O Hf O O O Hf O Hf O O Hf Hf O Hf O O O O Hf O Hf Hf O O O O O O O O O O O O O O O O Hf O O Hf Hf O Hf O O O O Hf Hf Hf O Hf Hf Hf Hf O O O O O O Hf O O O O Hf Hf O O Hf O Ge Al Ge O Al O O Ge Ge O O Al O O O O O O O O Al", "tags": "0100001111100111010100100100001000100110110110111110111110110001001100001121112222212221222111221122212121111112122221121212122112112221121121211111111111111111111111", "positions_angstrom": [[1.488, 1.186, 7.02], [4.01, 1.41, 10.18], [5.208, 3.607, 6.364], [2.001, 6.512, 8.584], [0.108, 1.765, 7.714], [2.524, 10.424, 6.794], [10.44, 3.808, 11.482], [7.903, 9.344, 12.372], [3.922, 3.037, 12.112], [2.737, 0.5, 12.347], [8.199, 3.11, 12.618], [10.142, 4.735, 8.014], [2.964, 9.984, 8.312], [0.651, 9.211, 11.922], [4.499, 9.533, 10.335], [5.16, 0.912, 12.748], [0.076, 7.246, 5.22], [5.26, 10.435, 17.267], [6.92, 10.474, 6.232], [5.452, 5.779, 19.919], [5.449, 0.636, 6.566], [6.545, 5.991, 6.505], [3.256, 4.033, 11.021], [3.738, 6.014, 6.228], [5.057, 3.62, 7.98], [6.807, 4.62, 10.173], [7.717, 6.801, 5.749], [5.443, 2.107, 5.887], [2.614, 6.814, 5.396], [1.752, 9.341, 5.862], [2.242, 7.133, 10.065], [5.653, 4.68, 9.043], [9.348, 0.839, 7.205], [1.266, 7.563, 7.588], [6.358, 7.922, 9.872], [9.539, 5.99, 7.193], [3.376, 6.123, 7.813], [4.437, 7.228, 11.57], [9.255, 4.309, 12.47], [9.103, 8.836, 6.335], [5.396, 8.411, 11.056], [0.13, 1.846, 9.341], [10.342, 3.314, 7.234], [8.648, 5.579, 11.644], [8.229, 5.444, 10.096], [9.23, 7.217, 6.149], [3.944, 1.443, 11.813], [6.741, 9.821, 17.018], [4.307, 4.73, 10.001], [9.11, 4.428, 9.199], [0.612, 2.547, 10.743], [4.172, 0.146, 9.191], [2.869, 6.828, 11.542], [8.583, 6.927, 9.478], [9.684, 4.895, 13.918], [0.44, 1.395, 11.869], [1.159, 0.118, 12.523], [7.96, 9.428, 8.429], [2.08, 3.132, 10.361], [8.49, 9.197, 10.883], [6.523, 4.466, 5.938], [3.907, 4.44, 5.8], [3.986, 0.092, 6.046], [7.893, 8.379, 9.634], [1.427, 7.761, 5.972], [8.323, 10.082, 7.003], [9.872, 8.151, 15.612], [2.63, 5.268, 11.847], [5.176, 6.732, 6.038], [1.083, 5.178, 8.624], [6.45, 5.825, 8.156], [5.37, 0.556, 8.185], [0.453, 1.229, 19.446], [5.547, 3.01, 20.014], [7.292, 4.36, 21.802], [1.896, 7.714, 15.342], [10.156, 4.378, 18.247], [4.369, 9.165, 14.351], [7.293, 8.141, 23.181], [0.298, 6.894, 21.599], [3.793, 4.366, 21.811], [5.544, 5.476, 22.085], [3.791, 8.144, 23.186], [2.036, 0.098, 19.966], [5.543, 0.232, 22.093], [0.293, 4.365, 21.811], [9.043, 1.595, 23.573], [5.938, 10.488, 19.937], [2.042, 1.6, 23.581], [3.793, 2.896, 23.205], [5.543, 1.597, 23.571], [3.137, 5.277, 16.685], [6.885, 8.499, 19.912], [9.029, 4.915, 16.82], [2.043, 9.292, 23.618], [2.043, 4.044, 23.624], [7.23, 9.386, 15.563], [5.938, 1.297, 15.154], [9.039, 4.04, 23.623], [0.296, 9.619, 21.801], [3.785, 1.646, 21.618], [6.333, 2.581, 17.638], [2.041, 6.849, 23.564], [3.663, 1.604, 18.476], [7.291, 1.642, 21.616], [4.047, 4.041, 18.051], [8.107, 3.519, 19.209], [7.033, 4.006, 14.858], [3.413, 1.22, 15.329], [4.604, 2.162, 16.687], [4.644, 8.293, 19.628], [3.781, 6.895, 21.6], [0.456, 8.32, 13.75], [0.295, 8.142, 23.186], [5.545, 9.288, 23.613], [2.043, 0.238, 22.098], [7.293, 9.615, 21.794], [2.337, 7.523, 12.933], [8.817, 8.371, 20.033], [3.791, 9.619, 21.801], [3.831, 10.085, 18.821], [0.293, 2.895, 23.205], [7.215, 1.719, 19.435], [9.044, 6.845, 23.553], [3.457, 3.218, 19.762], [9.043, 5.476, 22.085], [2.042, 5.482, 22.09], [6.358, 4.377, 18.613], [9.031, 0.776, 19.998], [5.546, 4.042, 23.624], [10.053, 2.328, 17.852], [1.426, 2.951, 19.566], [5.541, 6.848, 23.551], [0.295, 1.647, 21.618], [7.293, 2.893, 23.201], [2.584, 5.43, 19.998], [0.651, 7.568, 18.548], [9.042, 9.285, 23.611], [9.52, 5.614, 19.808], [7.531, 1.904, 14.01], [9.044, 0.232, 22.094], [3.49, 6.747, 17.872], [7.291, 6.888, 21.597], [0.966, 8.614, 16.985], [4.451, 3.948, 15.608], [4.577, 0.36, 14.374], [3.43, 7.742, 14.435], [5.806, 5.249, 15.373], [6.954, 8.545, 17.99], [8.491, 5.037, 15.182], [9.022, 1.655, 15.29], [6.352, 8.825, 12.297], [3.877, 6.657, 19.584], [9.355, 1.053, 16.849], [4.336, 6.328, 15.003], [6.073, 5.55, 17.073], [8.184, 8.044, 15.046], [2.673, 9.43, 17.486], [0.892, 10.21, 14.114], [7.82, 0.492, 17.606], [7.953, 0.318, 12.955], [1.336, 4.762, 17.175], [8.787, 8.366, 13.366], [7.408, 6.467, 14.992], [0.055, 10.424, 17.48], [10.125, 7.259, 19.876]]}, "run_times": ["melt and quench of 2 cells with the learned potential PET-MAD, 64 runs (166 atoms): 2,075 to 5,449 s each on 4 vCPUs (AMD EPYC, Intel Xeon).", "r²SCAN relaxation, 128 runs (166 atoms): 101 to 726 s each on 16 vCPUs (AMD EPYC, Intel Xeon).", "HSE06 single point, 4 runs (166 atoms): 355 to 490 s each on 16 vCPUs (AMD EPYC)."]}